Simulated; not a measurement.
{"series": "surface segregation, as the crystal changes (dopant: Bi; face: (001)-2×1; cover: none; strain: strained by −3.0% in its plane)", "what_changes": "the crystal", "about": "These values are gathered from the members' own records, and the series may have further members that aren't given here. A pair of members is compared in the methods that have both. The methods disagree on it if two put it in opposite orders, each by more than any stated margin, and it's otherwise too close to tell if one is within that margin. Signs are counted likewise. A percentage is null where the mean size is within the margin. Agreement between methods doesn't show that they're right.", "quantities": [{"quantity": "the segregation energy from a deep layer to the lowest site in the outermost layer of the atoms that it replaces, with any cover left in place, in eV", "methods_and_checks": ["Plane-wave PAW DFT on slabs in the DFT code, with no zero-point terms. The structures were relaxed with r²SCAN+rVV10, and any other method is a single point on those. This sort of step missed our check against measurements. Against 6 measured segregation enthalpies on Si(001) and Ge(001), r²SCAN+rVV10 was off by 0.29 eV on average (53% of their mean size), and too low in 4. On the same structures the error was 0.30 eV (53%) in HSE06-D3(BJ), 0.26 eV (47%) in rev-vdW-DF2, 0.28 eV (51%) in RPBE. Of 9 differences over 0.3 eV between those cases, r²SCAN+rVV10 had the right sign in 8, and was off by 0.39 eV (72%) on average. The references are all one laboratory's, from growth that may not have reached equilibrium, and no compound was checked. RPBE has no dispersion term, so can put a state that dispersion binds, as it does a large adsorbed molecule, far too high. The methods' agreement is therefore also counted without it. "], "members": [{"member": "Ge, in a cell of four dimers", "note": "Its own record lists a doubt.", "r²SCAN+rVV10": -2.31, "HSE06-D3(BJ)": -2.09, "rev-vdW-DF2": -2.22, "RPBE": -2.36}, {"member": "Si", "note": "Its own record lists a doubt. On a finer k-mesh, r²SCAN+rVV10 gives -2.46 eV. The program warned of one of its states in HSE06-D3(BJ).", "r²SCAN+rVV10": -2.51, "HSE06-D3(BJ)": -2.38, "rev-vdW-DF2": -2.33, "RPBE": -2.41}], "agreement": {"margin": 0.03, "all methods but RPBE": {"on_each_member's_sign": {"agree": 2, "disagree": 0}, "on_each_pair's_order": {"agree": 1, "disagree": 0}}, "all methods": {"on_each_member's_sign": {"agree": 2, "disagree": 0}, "on_each_pair's_order": {"agree": 1, "disagree": 0}}, "HSE06-D3(BJ) against r²SCAN+rVV10": {"on_each_member's_sign": {"agree": 2, "disagree": 0}, "on_each_pair's_order": {"agree": 1, "disagree": 0}, "mean_difference": 0.175, "mean_absolute_difference_as_percent_of_the_mean_size": 7.3, "mean_absolute_difference_in_changes_between_members_as_percent_of_their_mean_size": 45.0}, "rev-vdW-DF2 against r²SCAN+rVV10": {"on_each_member's_sign": {"agree": 2, "disagree": 0}, "on_each_pair's_order": {"agree": 1, "disagree": 0}, "mean_difference": 0.135, "mean_absolute_difference_as_percent_of_the_mean_size": 5.6, "mean_absolute_difference_in_changes_between_members_as_percent_of_their_mean_size": 45.0}, "RPBE against r²SCAN+rVV10": {"on_each_member's_sign": {"agree": 2, "disagree": 0}, "on_each_pair's_order": {"agree": 1, "disagree": 0}, "mean_difference": 0.025, "mean_absolute_difference_as_percent_of_the_mean_size": 3.1, "mean_absolute_difference_in_changes_between_members_as_percent_of_their_mean_size": 75.0}}}, {"quantity": "the segregation energy from a deep layer to the lowest site in the second outermost layer of the atoms that it replaces, with any cover left in place, in eV", "methods_and_checks": ["Plane-wave PAW DFT on slabs in the DFT code, with no zero-point terms. The structures were relaxed with r²SCAN+rVV10, and any other method is a single point on those. This sort of step missed our check against measurements. Against 6 measured segregation enthalpies on Si(001) and Ge(001), r²SCAN+rVV10 was off by 0.29 eV on average (53% of their mean size), and too low in 4. On the same structures the error was 0.30 eV (53%) in HSE06-D3(BJ), 0.26 eV (47%) in rev-vdW-DF2, 0.28 eV (51%) in RPBE. Of 9 differences over 0.3 eV between those cases, r²SCAN+rVV10 had the right sign in 8, and was off by 0.39 eV (72%) on average. The references are all one laboratory's, from growth that may not have reached equilibrium, and no compound was checked. RPBE has no dispersion term, so can put a state that dispersion binds, as it does a large adsorbed molecule, far too high. The methods' agreement is therefore also counted without it. "], "members": [{"member": "Ge, in a cell of four dimers", "note": "Its own record lists a doubt.", "r²SCAN+rVV10": -1.03, "HSE06-D3(BJ)": -0.88, "rev-vdW-DF2": -1.15, "RPBE": -1.26}, {"member": "Si", "note": "Its own record lists a doubt. On a finer k-mesh, r²SCAN+rVV10 gives -0.72 eV. The program warned of one of its states in HSE06-D3(BJ).", "r²SCAN+rVV10": -0.78, "HSE06-D3(BJ)": -0.73, "rev-vdW-DF2": -0.73, "RPBE": -0.77}], "agreement": {"margin": 0.03, "all methods but RPBE": {"on_each_member's_sign": {"agree": 2, "disagree": 0}, "on_each_pair's_order": {"agree": 1, "disagree": 0}}, "all methods": {"on_each_member's_sign": {"agree": 2, "disagree": 0}, "on_each_pair's_order": {"agree": 1, "disagree": 0}}, "HSE06-D3(BJ) against r²SCAN+rVV10": {"on_each_member's_sign": {"agree": 2, "disagree": 0}, "on_each_pair's_order": {"agree": 1, "disagree": 0}, "mean_difference": 0.1, "mean_absolute_difference_as_percent_of_the_mean_size": 11.0, "mean_absolute_difference_in_changes_between_members_as_percent_of_their_mean_size": 40.0}, "rev-vdW-DF2 against r²SCAN+rVV10": {"on_each_member's_sign": {"agree": 2, "disagree": 0}, "on_each_pair's_order": {"agree": 1, "disagree": 0}, "mean_difference": -0.035, "mean_absolute_difference_as_percent_of_the_mean_size": 9.4, "mean_absolute_difference_in_changes_between_members_as_percent_of_their_mean_size": 68.0}, "RPBE against r²SCAN+rVV10": {"on_each_member's_sign": {"agree": 2, "disagree": 0}, "on_each_pair's_order": {"agree": 1, "disagree": 0}, "mean_difference": -0.11, "mean_absolute_difference_as_percent_of_the_mean_size": 13.3, "mean_absolute_difference_in_changes_between_members_as_percent_of_their_mean_size": 96.0}}}]}